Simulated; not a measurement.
{"material": "amorphous Y₀.₈Ta₀.₂O₁.₇ on 4H-SiC", "family": "amorphous insulators on GaN and silicon carbide", "design": {"channel": "4H-SiC", "host": "Y", "guest": "Ta", "share": 0.2, "nitrogen": 0}, "what": "one periodic stack of amorphous Y₀.₈Ta₀.₂O₁.₇ and 4H-SiC(0001), with two interfaces", "formula": "Ta7Y27C120H24O70Si120", "method": "Quenched from the melt with the learned potential PET-MAD, and partly relaxed in r²SCAN with the channel's inner planes held. The barriers use this stack's line-up, HSE06 edges for the channel, and dielectric-dependent PBE0 edges for the vibrating glass. The channel is two mirrored halves, whose backs are capped with hydrogen and face each other across a gap.", "check_against_measurements": {"summary": "Barriers for holes were compared with 18 photoemission values from three groups, mostly of simple oxides on GaN. A change of insulator within one group's values was 0.63 eV off, against 1.03 eV for predicting no change, but among the metal oxides alone it was hardly better than predicting no change. Barriers for electrons failed the same check (1.6 eV off, no better than no change), and oxynitrides, the interface's own dipole and the other properties are unchecked.", "properties": {"barrier for holes": {"bar": "missed, with an error in a change of 0.63 eV, where 0.5 was allowed and predicting no change gives 1.03", "least_change_taken_as_resolved": "0.65 eV"}}, "failed": {"barrier for electrons": "an error in a change of 1.63 eV, against a bar of 0.50 and 1.60 for predicting no change"}}, "known_limit": "Against 12 measured cases on GaN and SiC, ten of this method's conduction edges were within about 0.8 eV, as often high as low. MgO's was about 3 eV too low, and that of an oxide of Al and Ti 1.5 eV too high. So a change in the barrier for electrons between insulators was no better than predicting none.", "caveats": ["By our own rule, a cell is partly crystallised if its cations' strongest Bragg peak is over half a perfect crystal's. Glassy ones have 0.15 to 0.4 of it, and some lie between.", "The hybrid's gaps of these glasses can miss those of real films by about 2 eV either way. Silica's is 9.9 eV against a measured 8.9 (Afanas'ev and Stesmans, 2000), and MgO's barriers on GaN are 2.3 eV for holes and 0.1 for electrons, against a measured 1.2 and 2.8 (Supardan and colleagues, 2019)."], "quench_ps": 13.8, "partly_crystallised": false, "strongest_bragg_peak_of_the_cations": 0.393, "barriers_ev": {"electrons": 0.381, "holes": 2.32}, "r2scan_gap_at_one_k_point_ev": 1.626, "largest_force_left_ev_angstrom": 0.068, "structure_from_learned_potential": {"lattice_angstrom": [[9.228, 5.328, 0.0], [-9.228, 5.328, 0.0], [0.0, 0.0, 45.13]], "sites_fractional": [["Si", 0.9996, 0.504, 0.6076], ["Si", 0.1652, 0.8362, 0.6084], ["Si", 0.0006, 0.0037, 0.6082], ["Si", 0.1648, 0.3396, 0.608], ["Si", 0.3338, 0.6685, 0.6069], ["Si", 0.3355, 0.1699, 0.6081], ["Si", 0.4973, 0.4992, 0.6058], ["Si", 0.6636, 0.8279, 0.607], ["Si", 0.5054, 0.0001, 0.6083], ["Si", 0.6681, 0.3394, 0.6082], ["Si", 0.8365, 0.6721, 0.606], ["Si", 0.8363, 0.1705, 0.608], ["C", 0.1676, 0.6707, 0.5941], ["C", 0.3358, 0.0016, 0.5951], ["C", 0.1677, 0.1707, 0.5946], ["C", 0.3315, 0.502, 0.593], ["C", 0.5004, 0.8337, 0.5932], ["C", 0.4999, 0.3331, 0.593], ["C", 0.6669, 0.6656, 0.5925], ["C", 0.8324, 0.0004, 0.5943], ["C", 0.6688, 0.1707, 0.5944], ["C", 0.8335, 0.5036, 0.5933], ["C", 0.002, 0.8388, 0.5931], ["C", 0.9994, 0.3364, 0.5932], ["Si", 0.1668, 0.6675, 0.5518], ["Si", 0.3338, 0.0002, 0.5522], ["Si", 0.1668, 0.1674, 0.5521], ["Si", 0.3325, 0.5002, 0.5513], ["Si", 0.4999, 0.8334, 0.5514], ["Si", 0.4999, 0.3328, 0.5514], ["Si", 0.6668, 0.6665, 0.5511], ["Si", 0.8333, 0.0001, 0.5519], ["Si", 0.6671, 0.1676, 0.5521], ["Si", 0.833, 0.5002, 0.5515], ["Si", 0.0005, 0.8345, 0.5514], ["Si", 0.9997, 0.3337, 0.5516], ["C", 0.1667, 0.5, 0.5376], ["C", 0.3333, 0.8333, 0.5376], ["C", 0.1667, 1.0, 0.5376], ["C", 0.3333, 0.3333, 0.5376], ["C", 0.5, 0.6667, 0.5376], ["C", 0.5, 0.1667, 0.5376], ["C", 0.6667, 0.5, 0.5376], ["C", 0.8333, 0.8333, 0.5376], ["C", 0.6667, 1.0, 0.5376], ["C", 0.8333, 0.3333, 0.5376], ["C", 0.0, 0.6667, 0.5376], ["C", 0.0, 0.1667, 0.5376], ["Si", 0.1667, 0.5, 0.4956], ["Si", 0.3333, 0.8333, 0.4956], ["Si", 0.1667, 1.0, 0.4956], ["Si", 0.3333, 0.3333, 0.4956], ["Si", 0.5, 0.6667, 0.4956], ["Si", 0.5, 0.1667, 0.4956], ["Si", 0.6667, 0.5, 0.4956], ["Si", 0.8333, 0.8333, 0.4956], ["Si", 0.6667, 1.0, 0.4956], ["Si", 0.8333, 0.3333, 0.4956], ["Si", 0.0, 0.6667, 0.4956], ["Si", 0.0, 0.1667, 0.4956], ["C", 0.1667, 0.6667, 0.4817], ["C", 0.3333, 0.0, 0.4817], ["C", 0.1667, 0.1667, 0.4817], ["C", 0.3333, 0.5, 0.4817], ["C", 0.5, 0.8333, 0.4817], ["C", 0.5, 0.3333, 0.4817], ["C", 0.6667, 0.6667, 0.4817], ["C", 0.8333, 0.0, 0.4817], ["C", 0.6667, 0.1667, 0.4817], ["C", 0.8333, 0.5, 0.4817], ["C", 0.0, 0.8333, 0.4817], ["C", 0.0, 0.3333, 0.4817], ["Si", 0.1667, 0.6667, 0.4398], ["Si", 0.3333, 0.0, 0.4398], ["Si", 0.1667, 0.1667, 0.4398], ["Si", 0.3333, 0.5, 0.4398], ["Si", 0.5, 0.8333, 0.4398], ["Si", 0.5, 0.3333, 0.4398], ["Si", 0.6667, 0.6667, 0.4398], ["Si", 0.8333, 0.0, 0.4398], ["Si", 0.6667, 0.1667, 0.4398], ["Si", 0.8333, 0.5, 0.4398], ["Si", 0.0, 0.8333, 0.4398], ["Si", 0.0, 0.3333, 0.4398], ["C", 1.0, 0.5, 0.426], ["C", 0.1667, 0.8333, 0.426], ["C", 0.0, 0.0, 0.426], ["C", 0.1667, 0.3333, 0.426], ["C", 0.3333, 0.6667, 0.426], ["C", 0.3333, 0.1667, 0.426], ["C", 0.5, 0.5, 0.426], ["C", 0.6667, 0.8333, 0.426], ["C", 0.5, 1.0, 0.426], ["C", 0.6667, 0.3333, 0.426], ["C", 0.8333, 0.6667, 0.426], ["C", 0.8333, 0.1667, 0.426], ["Si", 1.0, 0.5, 0.3841], ["Si", 0.1667, 0.8333, 0.3841], ["Si", 0.0, 0.0, 0.3841], ["Si", 0.1667, 0.3333, 0.3841], ["Si", 0.3333, 0.6667, 0.3841], ["Si", 0.3333, 0.1667, 0.3841], ["Si", 0.5, 0.5, 0.3841], ["Si", 0.6667, 0.8333, 0.3841], ["Si", 0.5, 1.0, 0.3841], ["Si", 0.6667, 0.3333, 0.3841], ["Si", 0.8333, 0.6667, 0.3841], ["Si", 0.8333, 0.1667, 0.3841], ["C", 0.1667, 0.6667, 0.3701], ["C", 0.3333, 0.0, 0.3701], ["C", 0.1667, 0.1667, 0.3701], ["C", 0.3333, 0.5, 0.3701], ["C", 0.5, 0.8333, 0.3701], ["C", 0.5, 0.3333, 0.3701], ["C", 0.6667, 0.6667, 0.3701], ["C", 0.8333, 0.0, 0.3701], ["C", 0.6667, 0.1667, 0.3701], ["C", 0.8333, 0.5, 0.3701], ["C", 0.0, 0.8333, 0.3701], ["C", 0.0, 0.3333, 0.3701], ["H", 0.1667, 0.6667, 0.3464], ["H", 0.3333, 0.0, 0.3464], ["H", 0.1667, 0.1667, 0.3464], ["H", 0.3333, 0.5, 0.3464], ["H", 0.5, 0.8333, 0.3464], ["H", 0.5, 0.3333, 0.3464], ["H", 0.6667, 0.6667, 0.3464], ["H", 0.8333, 0.0, 0.3464], ["H", 0.6667, 0.1667, 0.3464], ["H", 0.8333, 0.5, 0.3464], ["H", 0.0, 0.8333, 0.3464], ["H", 0.0, 0.3333, 0.3464], ["Si", 0.9985, 0.4993, 0.0083], ["Si", 0.167, 0.8308, 0.0002], ["Si", 0.0069, 0.0006, 0.001], ["Si", 0.1697, 0.3373, 0.9988], ["Si", 0.3333, 0.6658, 0.9976], ["Si", 0.3311, 0.1618, 0.9985], ["Si", 0.5006, 0.4979, 0.9981], ["Si", 0.6591, 0.8289, 0.0009], ["Si", 0.5035, 0.0021, 0.9968], ["Si", 0.6639, 0.3304, 0.9995], ["Si", 0.8352, 0.6735, 0.9985], ["Si", 0.8316, 0.162, 0.001], ["C", 0.1674, 0.664, 0.0143], ["C", 0.3354, 0.9989, 0.013], ["C", 0.1693, 0.1707, 0.0138], ["C", 0.3355, 0.5017, 0.0129], ["C", 0.4951, 0.8335, 0.0135], ["C", 0.4986, 0.3308, 0.013], ["C", 0.6654, 0.6643, 0.0136], ["C", 0.8338, 0.9965, 0.0138], ["C", 0.6671, 0.1666, 0.0138], ["C", 0.8312, 0.5013, 0.0128], ["C", 0.0017, 0.8325, 0.0146], ["C", 0.9999, 0.3318, 0.0137], ["Si", 0.168, 0.667, 0.0566], ["Si", 0.3343, 0.0003, 0.055], ["Si", 0.168, 0.1678, 0.0555], ["Si", 0.3347, 0.5006, 0.0551], ["Si", 0.4986, 0.8334, 0.0553], ["Si", 0.4991, 0.3324, 0.0552], ["Si", 0.6662, 0.6662, 0.0554], ["Si", 0.8331, 0.9988, 0.0557], ["Si", 0.6654, 0.1657, 0.0556], ["Si", 0.8321, 0.5005, 0.0562], ["Si", 0.0001, 0.8335, 0.0559], ["Si", 0.0004, 0.3325, 0.0566], ["C", 0.1667, 0.5, 0.0696], ["C", 0.3333, 0.8333, 0.0696], ["C", 0.1667, 1.0, 0.0696], ["C", 0.3333, 0.3333, 0.0696], ["C", 0.5, 0.6667, 0.0696], ["C", 0.5, 0.1667, 0.0696], ["C", 0.6667, 0.5, 0.0696], ["C", 0.8333, 0.8333, 0.0696], ["C", 0.6667, 1.0, 0.0696], ["C", 0.8333, 0.3333, 0.0696], ["C", 0.0, 0.6667, 0.0696], ["C", 0.0, 0.1667, 0.0696], ["Si", 0.1667, 0.5, 0.1116], ["Si", 0.3333, 0.8333, 0.1116], ["Si", 0.1667, 1.0, 0.1116], ["Si", 0.3333, 0.3333, 0.1116], ["Si", 0.5, 0.6667, 0.1116], ["Si", 0.5, 0.1667, 0.1116], ["Si", 0.6667, 0.5, 0.1116], ["Si", 0.8333, 0.8333, 0.1116], ["Si", 0.6667, 1.0, 0.1116], ["Si", 0.8333, 0.3333, 0.1116], ["Si", 0.0, 0.6667, 0.1116], ["Si", 0.0, 0.1667, 0.1116], ["C", 0.1667, 0.6667, 0.1256], ["C", 0.3333, 0.0, 0.1256], ["C", 0.1667, 0.1667, 0.1256], ["C", 0.3333, 0.5, 0.1256], ["C", 0.5, 0.8333, 0.1256], ["C", 0.5, 0.3333, 0.1256], ["C", 0.6667, 0.6667, 0.1256], ["C", 0.8333, 0.0, 0.1256], ["C", 0.6667, 0.1667, 0.1256], ["C", 0.8333, 0.5, 0.1256], ["C", 0.0, 0.8333, 0.1256], ["C", 0.0, 0.3333, 0.1256], ["Si", 0.1667, 0.6667, 0.1674], ["Si", 0.3333, 0.0, 0.1674], ["Si", 0.1667, 0.1667, 0.1674], ["Si", 0.3333, 0.5, 0.1674], ["Si", 0.5, 0.8333, 0.1674], ["Si", 0.5, 0.3333, 0.1674], ["Si", 0.6667, 0.6667, 0.1674], ["Si", 0.8333, 0.0, 0.1674], ["Si", 0.6667, 0.1667, 0.1674], ["Si", 0.8333, 0.5, 0.1674], ["Si", 0.0, 0.8333, 0.1674], ["Si", 0.0, 0.3333, 0.1674], ["C", 1.0, 0.5, 0.1812], ["C", 0.1667, 0.8333, 0.1812], ["C", 0.0, 0.0, 0.1812], ["C", 0.1667, 0.3333, 0.1812], ["C", 0.3333, 0.6667, 0.1812], ["C", 0.3333, 0.1667, 0.1812], ["C", 0.5, 0.5, 0.1812], ["C", 0.6667, 0.8333, 0.1812], ["C", 0.5, 1.0, 0.1812], ["C", 0.6667, 0.3333, 0.1812], ["C", 0.8333, 0.6667, 0.1812], ["C", 0.8333, 0.1667, 0.1812], ["Si", 1.0, 0.5, 0.2232], ["Si", 0.1667, 0.8333, 0.2232], ["Si", 0.0, 0.0, 0.2232], ["Si", 0.1667, 0.3333, 0.2232], ["Si", 0.3333, 0.6667, 0.2232], ["Si", 0.3333, 0.1667, 0.2232], ["Si", 0.5, 0.5, 0.2232], ["Si", 0.6667, 0.8333, 0.2232], ["Si", 0.5, 1.0, 0.2232], ["Si", 0.6667, 0.3333, 0.2232], ["Si", 0.8333, 0.6667, 0.2232], ["Si", 0.8333, 0.1667, 0.2232], ["C", 0.1667, 0.6667, 0.2371], ["C", 0.3333, 0.0, 0.2371], ["C", 0.1667, 0.1667, 0.2371], ["C", 0.3333, 0.5, 0.2371], ["C", 0.5, 0.8333, 0.2371], ["C", 0.5, 0.3333, 0.2371], ["C", 0.6667, 0.6667, 0.2371], ["C", 0.8333, 0.0, 0.2371], ["C", 0.6667, 0.1667, 0.2371], ["C", 0.8333, 0.5, 0.2371], ["C", 0.0, 0.8333, 0.2371], ["C", 0.0, 0.3333, 0.2371], ["H", 0.1667, 0.6667, 0.2608], ["H", 0.3333, 0.0, 0.2608], ["H", 0.1667, 0.1667, 0.2608], ["H", 0.3333, 0.5, 0.2608], ["H", 0.5, 0.8333, 0.2608], ["H", 0.5, 0.3333, 0.2608], ["H", 0.6667, 0.6667, 0.2608], ["H", 0.8333, 0.0, 0.2608], ["H", 0.6667, 0.1667, 0.2608], ["H", 0.8333, 0.5, 0.2608], ["H", 0.0, 0.8333, 0.2608], ["H", 0.0, 0.3333, 0.2608], ["O", 0.5869, 0.6332, 0.8438], ["Y", 0.459, 0.2298, 0.8709], ["Y", 0.7711, 0.7924, 0.8686], ["O", 0.833, 0.1568, 0.9651], ["Y", 0.8355, 0.832, 0.7433], ["O", 0.6526, 0.8095, 0.6428], ["O", 0.095, 0.4246, 0.7585], ["O", 0.2671, 0.1218, 0.8983], ["O", 0.2857, 0.8295, 0.7519], ["Y", 0.1393, 0.4996, 0.9275], ["O", 0.8992, 0.0669, 0.7514], ["O", 0.4858, 0.4173, 0.8972], ["O", 0.4916, 0.4946, 0.6413], ["O", 0.2509, 0.2789, 0.8446], ["Y", 0.0782, 0.1311, 0.876], ["Y", 0.4977, 0.8089, 0.9248], ["O", 0.5317, 0.0941, 0.8399], ["Y", 0.5602, 0.669, 0.7985], ["O", 0.5646, 0.8808, 0.794], ["O", 0.7104, 0.1707, 0.6959], ["O", 0.844, 0.1709, 0.6446], ["Y", 0.0684, 0.6264, 0.7412], ["O", 0.3925, 0.4323, 0.7834], ["Y", 0.8406, 0.0528, 0.8014], ["O", 0.2419, 0.0681, 0.7901], ["O", 0.9944, 0.5058, 0.643], ["O", 0.6417, 0.8243, 0.9655], ["O", 0.3142, 0.5992, 0.8255], ["O", 0.9769, 0.6846, 0.6985], ["Ta", 0.6805, 0.2765, 0.7305], ["O", 0.0086, 0.6025, 0.7895], ["Y", 0.406, 0.8417, 0.8342], ["O", 0.0059, 0.0067, 0.6454], ["O", 0.592, 0.3671, 0.7033], ["O", 0.8741, 0.4152, 0.7235], ["O", 0.8348, 0.6224, 0.8876], ["Ta", 0.2956, 0.2578, 0.8048], ["O", 0.1364, 0.7531, 0.9036], ["O", 0.8632, 0.0334, 0.8511], ["O", 0.6217, 0.3623, 0.7618], ["O", 0.3326, 0.6218, 0.9022], ["Y", 0.6566, 0.5498, 0.6707], ["Ta", 0.001, 0.8281, 0.6732], ["O", 0.8945, 0.3747, 0.9268], ["Y", 0.6876, 0.5586, 0.9266], ["O", 0.0224, 0.0008, 0.9652], ["Y", 0.3192, 0.3138, 0.9329], ["Y", 0.8339, 0.9539, 0.9397], ["O", 0.6217, 0.2199, 0.9002], ["O", 0.835, 0.2525, 0.8193], ["O", 0.0272, 0.8244, 0.7527], ["O", 0.9672, 0.8155, 0.8473], ["Y", 0.0458, 0.8198, 0.8028], ["O", 0.3378, 0.668, 0.6437], ["Y", 0.2412, 0.0094, 0.7407], ["Ta", 0.0753, 0.2501, 0.7462], ["O", 0.1649, 0.8139, 0.9652], ["Y", 0.3777, 0.5186, 0.8669], ["O", 0.8468, 0.6872, 0.6428], ["Y", 0.0697, 0.4688, 0.8133], ["Ta", 0.3697, 0.6481, 0.6838], ["O", 0.664, 0.3502, 0.6449], ["Y", 0.7065, 0.103, 0.8675], ["Y", 0.9472, 0.3632, 0.6779], ["O", 0.9681, 0.946, 0.9047], ["O", 0.8279, 0.8352, 0.6925], ["O", 0.1443, 0.8378, 0.6446], ["O", 0.5296, 0.0207, 0.9606], ["O", 0.544, 0.8758, 0.8719], ["O", 0.0918, 0.2218, 0.7931], ["O", 0.4364, 0.5232, 0.6962], ["O", 0.0383, 0.2446, 0.7041], ["Y", 0.1772, 0.1971, 0.6727], ["O", 0.2468, 0.2391, 0.7376], ["O", 0.1567, 0.3448, 0.6443], ["Y", 0.4835, 0.4389, 0.7388], ["O", 0.4782, 0.297, 0.822], ["O", 0.157, 0.3266, 0.9015], ["O", 0.186, 0.7955, 0.8383], ["O", 0.3218, 0.663, 0.9616], ["O", 0.1944, 0.5806, 0.7017], ["Y", 0.7266, 0.9769, 0.6734], ["O", 0.6773, 0.1475, 0.7618], ["O", 0.5223, 0.9995, 0.6446], ["O", 0.7266, 0.054, 0.9149], ["O", 0.5095, 0.8265, 0.7012], ["O", 0.4649, 0.095, 0.7227], ["O", 0.6123, 0.6639, 0.7499], ["O", 0.3397, 0.1733, 0.6452], ["O", 0.6695, 0.3297, 0.963], ["O", 0.318, 0.1497, 0.9624], ["Ta", 0.0243, 0.6887, 0.8696], ["O", 0.8335, 0.6797, 0.9629], ["Y", 0.5089, 0.1557, 0.672], ["Y", 0.1479, 0.9389, 0.931], ["Y", 0.5083, 0.9223, 0.7464], ["O", 0.6663, 0.7462, 0.9128], ["O", 0.4995, 0.485, 0.9619], ["O", 0.822, 0.8373, 0.7941], ["Ta", 0.7201, 0.2143, 0.9358], ["Y", 0.6418, 0.2469, 0.8026], ["O", 0.168, 0.3513, 0.9628], ["O", 0.1434, 0.9939, 0.696], ["O", 0.0109, 0.5143, 0.8579]]}, "structure_after_r2scan": {"lattice_angstrom": [[9.228, 5.328, 0.0], [-9.228, 5.328, 0.0], [0.0, 0.0, 45.13]], "sites_fractional": [["Si", 0.9969, 0.502, 0.6082], ["Si", 0.1632, 0.8344, 0.6088], ["Si", 0.002, 0.0036, 0.6072], ["Si", 0.1647, 0.3381, 0.6083], ["Si", 0.3335, 0.6669, 0.607], ["Si", 0.3346, 0.1702, 0.608], ["Si", 0.5028, 0.5021, 0.6077], ["Si", 0.6647, 0.8294, 0.6061], ["Si", 0.5032, 0.9976, 0.6076], ["Si", 0.6661, 0.3329, 0.6074], ["Si", 0.8359, 0.6743, 0.6051], ["Si", 0.8356, 0.1677, 0.6076], ["C", 0.1662, 0.6687, 0.5947], ["C", 0.3341, 0.0007, 0.5953], ["C", 0.168, 0.1711, 0.5943], ["C", 0.3339, 0.5008, 0.5941], ["C", 0.4988, 0.8321, 0.5928], ["C", 0.5003, 0.3337, 0.5936], ["C", 0.6668, 0.6663, 0.5921], ["C", 0.8338, 0.0004, 0.5936], ["C", 0.668, 0.1671, 0.5938], ["C", 0.8317, 0.5024, 0.5937], ["C", 0.0027, 0.8384, 0.5925], ["C", 0.9994, 0.336, 0.5936], ["Si", 0.1665, 0.6671, 0.5521], ["Si", 0.3333, 0.9998, 0.5523], ["Si", 0.167, 0.1677, 0.5519], ["Si", 0.3334, 0.4998, 0.5519], ["Si", 0.4994, 0.833, 0.5513], ["Si", 0.5, 0.3333, 0.5517], ["Si", 0.6664, 0.6662, 0.551], ["Si", 0.8336, 0.0001, 0.5516], ["Si", 0.6669, 0.1668, 0.5518], ["Si", 0.8326, 0.5, 0.5516], ["Si", 0.0007, 0.8345, 0.5511], ["Si", 0.9998, 0.3338, 0.5518], ["C", 0.1667, 0.5, 0.5376], ["C", 0.3333, 0.8333, 0.5376], ["C", 0.1667, 1.0, 0.5376], ["C", 0.3333, 0.3333, 0.5376], ["C", 0.5, 0.6667, 0.5376], ["C", 0.5, 0.1667, 0.5376], ["C", 0.6667, 0.5, 0.5376], ["C", 0.8333, 0.8333, 0.5376], ["C", 0.6667, 1.0, 0.5376], ["C", 0.8333, 0.3333, 0.5376], ["C", 0.0, 0.6667, 0.5376], ["C", 0.0, 0.1667, 0.5376], ["Si", 0.1667, 0.5, 0.4956], ["Si", 0.3333, 0.8333, 0.4956], ["Si", 0.1667, 1.0, 0.4956], ["Si", 0.3333, 0.3333, 0.4956], ["Si", 0.5, 0.6667, 0.4956], ["Si", 0.5, 0.1667, 0.4956], ["Si", 0.6667, 0.5, 0.4956], ["Si", 0.8333, 0.8333, 0.4956], ["Si", 0.6667, 1.0, 0.4956], ["Si", 0.8333, 0.3333, 0.4956], ["Si", 0.0, 0.6667, 0.4956], ["Si", 0.0, 0.1667, 0.4956], ["C", 0.1667, 0.6667, 0.4817], ["C", 0.3333, 0.0, 0.4817], ["C", 0.1667, 0.1667, 0.4817], ["C", 0.3333, 0.5, 0.4817], ["C", 0.5, 0.8333, 0.4817], ["C", 0.5, 0.3333, 0.4817], ["C", 0.6667, 0.6667, 0.4817], ["C", 0.8333, 0.0, 0.4817], ["C", 0.6667, 0.1667, 0.4817], ["C", 0.8333, 0.5, 0.4817], ["C", 0.0, 0.8333, 0.4817], ["C", 0.0, 0.3333, 0.4817], ["Si", 0.1667, 0.6667, 0.4398], ["Si", 0.3333, 0.0, 0.4398], ["Si", 0.1667, 0.1667, 0.4398], ["Si", 0.3333, 0.5, 0.4398], ["Si", 0.5, 0.8333, 0.4398], ["Si", 0.5, 0.3333, 0.4398], ["Si", 0.6667, 0.6667, 0.4398], ["Si", 0.8333, 0.0, 0.4398], ["Si", 0.6667, 0.1667, 0.4398], ["Si", 0.8333, 0.5, 0.4398], ["Si", 0.0, 0.8333, 0.4398], ["Si", 0.0, 0.3333, 0.4398], ["C", 1.0, 0.5, 0.426], ["C", 0.1667, 0.8333, 0.426], ["C", 0.0, 0.0, 0.426], ["C", 0.1667, 0.3333, 0.426], ["C", 0.3333, 0.6667, 0.426], ["C", 0.3333, 0.1667, 0.426], ["C", 0.5, 0.5, 0.426], ["C", 0.6667, 0.8333, 0.426], ["C", 0.5, 1.0, 0.426], ["C", 0.6667, 0.3333, 0.426], ["C", 0.8333, 0.6667, 0.426], ["C", 0.8333, 0.1667, 0.426], ["Si", 1.0, 0.5, 0.3841], ["Si", 0.1667, 0.8333, 0.3841], ["Si", 0.0, 0.0, 0.3841], ["Si", 0.1667, 0.3333, 0.3841], ["Si", 0.3333, 0.6667, 0.3841], ["Si", 0.3333, 0.1667, 0.3841], ["Si", 0.5, 0.5, 0.3841], ["Si", 0.6667, 0.8333, 0.3841], ["Si", 0.5, 1.0, 0.3841], ["Si", 0.6667, 0.3333, 0.3841], ["Si", 0.8333, 0.6667, 0.3841], ["Si", 0.8333, 0.1667, 0.3841], ["C", 0.1667, 0.6667, 0.3701], ["C", 0.3333, 0.0, 0.3701], ["C", 0.1667, 0.1667, 0.3701], ["C", 0.3333, 0.5, 0.3701], ["C", 0.5, 0.8333, 0.3701], ["C", 0.5, 0.3333, 0.3701], ["C", 0.6667, 0.6667, 0.3701], ["C", 0.8333, 0.0, 0.3701], ["C", 0.6667, 0.1667, 0.3701], ["C", 0.8333, 0.5, 0.3701], ["C", 0.0, 0.8333, 0.3701], ["C", 0.0, 0.3333, 0.3701], ["H", 0.1667, 0.6667, 0.3464], ["H", 0.3333, 0.0, 0.3464], ["H", 0.1667, 0.1667, 0.3464], ["H", 0.3333, 0.5, 0.3464], ["H", 0.5, 0.8333, 0.3464], ["H", 0.5, 0.3333, 0.3464], ["H", 0.6667, 0.6667, 0.3464], ["H", 0.8333, 0.0, 0.3464], ["H", 0.6667, 0.1667, 0.3464], ["H", 0.8333, 0.5, 0.3464], ["H", 0.0, 0.8333, 0.3464], ["H", 0.0, 0.3333, 0.3464], ["Si", 0.9981, 0.4989, 0.0081], ["Si", 0.166, 0.8293, 0.0002], ["Si", 0.0055, 0.9993, 0.0008], ["Si", 0.1689, 0.3356, 0.9989], ["Si", 0.3319, 0.664, 0.9979], ["Si", 0.3301, 0.1606, 0.9984], ["Si", 0.4996, 0.4962, 0.998], ["Si", 0.6579, 0.8272, 0.0009], ["Si", 0.5026, 0.0011, 0.997], ["Si", 0.6636, 0.3291, 0.9993], ["Si", 0.8344, 0.6721, 0.9985], ["Si", 0.8307, 0.1606, 0.0007], ["C", 0.1668, 0.6633, 0.0145], ["C", 0.3346, 0.9978, 0.0129], ["C", 0.1682, 0.1691, 0.0137], ["C", 0.3349, 0.5001, 0.0129], ["C", 0.4946, 0.8325, 0.0134], ["C", 0.4983, 0.3295, 0.0128], ["C", 0.6645, 0.6631, 0.0135], ["C", 0.8328, 0.9953, 0.0137], ["C", 0.6668, 0.1657, 0.0137], ["C", 0.8304, 0.5, 0.0128], ["C", 0.001, 0.8317, 0.0145], ["C", 0.9989, 0.3308, 0.0135], ["Si", 0.1677, 0.6667, 0.0566], ["Si", 0.3341, 0.0001, 0.0549], ["Si", 0.1678, 0.1676, 0.0554], ["Si", 0.3346, 0.5003, 0.055], ["Si", 0.4984, 0.8331, 0.0552], ["Si", 0.499, 0.332, 0.055], ["Si", 0.666, 0.6659, 0.0553], ["Si", 0.8328, 0.9984, 0.0556], ["Si", 0.6654, 0.1655, 0.0554], ["Si", 0.8321, 0.5002, 0.0562], ["Si", 0.9998, 0.8333, 0.0557], ["Si", 0.0001, 0.3325, 0.0565], ["C", 0.1667, 0.5, 0.0696], ["C", 0.3333, 0.8333, 0.0696], ["C", 0.1667, 1.0, 0.0696], ["C", 0.3333, 0.3333, 0.0696], ["C", 0.5, 0.6667, 0.0696], ["C", 0.5, 0.1667, 0.0696], ["C", 0.6667, 0.5, 0.0696], ["C", 0.8333, 0.8333, 0.0696], ["C", 0.6667, 1.0, 0.0696], ["C", 0.8333, 0.3333, 0.0696], ["C", 0.0, 0.6667, 0.0696], ["C", 0.0, 0.1667, 0.0696], ["Si", 0.1667, 0.5, 0.1116], ["Si", 0.3333, 0.8333, 0.1116], ["Si", 0.1667, 1.0, 0.1116], ["Si", 0.3333, 0.3333, 0.1116], ["Si", 0.5, 0.6667, 0.1116], ["Si", 0.5, 0.1667, 0.1116], ["Si", 0.6667, 0.5, 0.1116], ["Si", 0.8333, 0.8333, 0.1116], ["Si", 0.6667, 1.0, 0.1116], ["Si", 0.8333, 0.3333, 0.1116], ["Si", 0.0, 0.6667, 0.1116], ["Si", 0.0, 0.1667, 0.1116], ["C", 0.1667, 0.6667, 0.1256], ["C", 0.3333, 0.0, 0.1256], ["C", 0.1667, 0.1667, 0.1256], ["C", 0.3333, 0.5, 0.1256], ["C", 0.5, 0.8333, 0.1256], ["C", 0.5, 0.3333, 0.1256], ["C", 0.6667, 0.6667, 0.1256], ["C", 0.8333, 0.0, 0.1256], ["C", 0.6667, 0.1667, 0.1256], ["C", 0.8333, 0.5, 0.1256], ["C", 0.0, 0.8333, 0.1256], ["C", 0.0, 0.3333, 0.1256], ["Si", 0.1667, 0.6667, 0.1674], ["Si", 0.3333, 0.0, 0.1674], ["Si", 0.1667, 0.1667, 0.1674], ["Si", 0.3333, 0.5, 0.1674], ["Si", 0.5, 0.8333, 0.1674], ["Si", 0.5, 0.3333, 0.1674], ["Si", 0.6667, 0.6667, 0.1674], ["Si", 0.8333, 0.0, 0.1674], ["Si", 0.6667, 0.1667, 0.1674], ["Si", 0.8333, 0.5, 0.1674], ["Si", 0.0, 0.8333, 0.1674], ["Si", 0.0, 0.3333, 0.1674], ["C", 1.0, 0.5, 0.1812], ["C", 0.1667, 0.8333, 0.1812], ["C", 0.0, 0.0, 0.1812], ["C", 0.1667, 0.3333, 0.1812], ["C", 0.3333, 0.6667, 0.1812], ["C", 0.3333, 0.1667, 0.1812], ["C", 0.5, 0.5, 0.1812], ["C", 0.6667, 0.8333, 0.1812], ["C", 0.5, 1.0, 0.1812], ["C", 0.6667, 0.3333, 0.1812], ["C", 0.8333, 0.6667, 0.1812], ["C", 0.8333, 0.1667, 0.1812], ["Si", 1.0, 0.5, 0.2232], ["Si", 0.1667, 0.8333, 0.2232], ["Si", 0.0, 0.0, 0.2232], ["Si", 0.1667, 0.3333, 0.2232], ["Si", 0.3333, 0.6667, 0.2232], ["Si", 0.3333, 0.1667, 0.2232], ["Si", 0.5, 0.5, 0.2232], ["Si", 0.6667, 0.8333, 0.2232], ["Si", 0.5, 1.0, 0.2232], ["Si", 0.6667, 0.3333, 0.2232], ["Si", 0.8333, 0.6667, 0.2232], ["Si", 0.8333, 0.1667, 0.2232], ["C", 0.1667, 0.6667, 0.2371], ["C", 0.3333, 0.0, 0.2371], ["C", 0.1667, 0.1667, 0.2371], ["C", 0.3333, 0.5, 0.2371], ["C", 0.5, 0.8333, 0.2371], ["C", 0.5, 0.3333, 0.2371], ["C", 0.6667, 0.6667, 0.2371], ["C", 0.8333, 0.0, 0.2371], ["C", 0.6667, 0.1667, 0.2371], ["C", 0.8333, 0.5, 0.2371], ["C", 0.0, 0.8333, 0.2371], ["C", 0.0, 0.3333, 0.2371], ["H", 0.1667, 0.6667, 0.2608], ["H", 0.3333, 0.0, 0.2608], ["H", 0.1667, 0.1667, 0.2608], ["H", 0.3333, 0.5, 0.2608], ["H", 0.5, 0.8333, 0.2608], ["H", 0.5, 0.3333, 0.2608], ["H", 0.6667, 0.6667, 0.2608], ["H", 0.8333, 0.0, 0.2608], ["H", 0.6667, 0.1667, 0.2608], ["H", 0.8333, 0.5, 0.2608], ["H", 0.0, 0.8333, 0.2608], ["H", 0.0, 0.3333, 0.2608], ["O", 0.5857, 0.6268, 0.8429], ["Y", 0.4528, 0.2197, 0.8707], ["Y", 0.7679, 0.7831, 0.8692], ["O", 0.8302, 0.1521, 0.9647], ["Y", 0.8389, 0.8147, 0.7385], ["O", 0.6566, 0.8156, 0.6415], ["O", 0.085, 0.4111, 0.7596], ["O", 0.2624, 0.1145, 0.8986], ["O", 0.2817, 0.8097, 0.754], ["Y", 0.1337, 0.4885, 0.9281], ["O", 0.9018, 0.0542, 0.7519], ["O", 0.4845, 0.4085, 0.8969], ["O", 0.5171, 0.5062, 0.6436], ["O", 0.2549, 0.2668, 0.8452], ["Y", 0.0745, 0.122, 0.8757], ["Y", 0.492, 0.7959, 0.9254], ["O", 0.5235, 0.0762, 0.8389], ["Y", 0.5765, 0.6595, 0.7967], ["O", 0.5656, 0.862, 0.7937], ["O", 0.7027, 0.1627, 0.6949], ["O", 0.8413, 0.1646, 0.6441], ["Y", 0.0598, 0.609, 0.7428], ["O", 0.3924, 0.4237, 0.7829], ["Y", 0.8366, 0.0361, 0.8008], ["O", 0.2459, 0.06, 0.7904], ["O", 0.9824, 0.4993, 0.6439], ["O", 0.6393, 0.8211, 0.9654], ["O", 0.297, 0.5791, 0.8273], ["O", 0.9004, 0.6847, 0.6983], ["Ta", 0.671, 0.2572, 0.7301], ["O", 0.9958, 0.5863, 0.7899], ["Y", 0.3987, 0.8223, 0.8333], ["O", 0.0135, 0.0082, 0.6442], ["O", 0.5723, 0.3401, 0.703], ["O", 0.861, 0.4093, 0.7222], ["O", 0.833, 0.6172, 0.8882], ["Ta", 0.2965, 0.2493, 0.8048], ["O", 0.1362, 0.7494, 0.9031], ["O", 0.8567, 0.019, 0.8506], ["O", 0.6044, 0.3382, 0.7611], ["O", 0.3291, 0.6052, 0.9033], ["Y", 0.6888, 0.5186, 0.6694], ["Ta", 0.9952, 0.8459, 0.6716], ["O", 0.8881, 0.3634, 0.9259], ["Y", 0.6854, 0.5505, 0.9273], ["O", 0.0196, 0.9986, 0.9649], ["Y", 0.3168, 0.3096, 0.9326], ["Y", 0.8302, 0.9476, 0.9395], ["O", 0.6139, 0.206, 0.8997], ["O", 0.8284, 0.2357, 0.819], ["O", 0.0306, 0.8103, 0.7519], ["O", 0.9625, 0.8059, 0.8469], ["Y", 0.0411, 0.807, 0.8024], ["O", 0.3347, 0.6627, 0.6438], ["Y", 0.2417, 0.9962, 0.7413], ["Ta", 0.0711, 0.2375, 0.7469], ["O", 0.1639, 0.8107, 0.9653], ["Y", 0.3775, 0.5108, 0.8667], ["O", 0.8469, 0.6966, 0.6418], ["Y", 0.0587, 0.452, 0.8141], ["Ta", 0.3475, 0.6186, 0.6832], ["O", 0.6608, 0.3292, 0.6445], ["Y", 0.6964, 0.085, 0.8673], ["Y", 0.9412, 0.3487, 0.6771], ["O", 0.9633, 0.9371, 0.9044], ["O", 0.8596, 0.9023, 0.6925], ["O", 0.1386, 0.8346, 0.6451], ["O", 0.5291, 0.0202, 0.9605], ["O", 0.5344, 0.8579, 0.8715], ["O", 0.0928, 0.2119, 0.7943], ["O", 0.3668, 0.4607, 0.6966], ["O", 0.0393, 0.2458, 0.7055], ["Y", 0.1928, 0.2132, 0.6757], ["O", 0.2389, 0.2195, 0.7385], ["O", 0.1556, 0.3418, 0.645], ["Y", 0.473, 0.4234, 0.7373], ["O", 0.4818, 0.2918, 0.8219], ["O", 0.1499, 0.3155, 0.9012], ["O", 0.1807, 0.7835, 0.8377], ["O", 0.3181, 0.6593, 0.9619], ["O", 0.1747, 0.577, 0.7], ["Y", 0.7112, 0.9714, 0.6728], ["O", 0.6727, 0.1302, 0.7611], ["O", 0.5168, 0.9938, 0.644], ["O", 0.7194, 0.0424, 0.9145], ["O", 0.4927, 0.7908, 0.7015], ["O", 0.4598, 0.0682, 0.7226], ["O", 0.6127, 0.6503, 0.7463], ["O", 0.338, 0.1763, 0.645], ["O", 0.6694, 0.3274, 0.9626], ["O", 0.3163, 0.148, 0.9623], ["Ta", 0.021, 0.6813, 0.8695], ["O", 0.8328, 0.678, 0.9627], ["Y", 0.4852, 0.1323, 0.6724], ["Y", 0.1434, 0.9333, 0.9315], ["Y", 0.5017, 0.8977, 0.7463], ["O", 0.6618, 0.7359, 0.9131], ["O", 0.4976, 0.4823, 0.9617], ["O", 0.8216, 0.8199, 0.7917], ["Ta", 0.713, 0.204, 0.9357], ["Y", 0.6348, 0.23, 0.8023], ["O", 0.1664, 0.3472, 0.9627], ["O", 0.1592, 0.9906, 0.6948], ["O", 0.9997, 0.5042, 0.8579]]}, "definitions": "The barrier for holes is the channel's valence edge less the insulator's, and that for electrons is the insulator's conduction edge less the channel's. By our own rule, the glass's valence edge passes over one filled level for every 20 anions, which in oxides usually puts it 0.2 to 0.7 eV under the highest, and with nitrogen can put it further. Its conduction edge passes over up to as many empty levels that are spread over fewer than ten atoms.", "run_times": ["r²SCAN and HSE06 on the channel's crystal (8 atoms): 8 s on 16 vCPUs (Intel Xeon).", "melt, quench and vibrations of the glass with PET-MAD, 6 runs (97 atoms): 1,615 to 3,636 s each on 4 vCPUs (AMD EPYC).", "r²SCAN relaxation of the glass in the DFT code, 6 runs (97 atoms): 122 to 611 s each on 16 vCPUs (AMD EPYC, Intel Xeon).", "levels of the glass in the DFT code, once with HSE06 and twice with dielectric-dependent PBE0, 6 runs (97 atoms): 213 to 469 s each on 16 vCPUs (AMD EPYC, Intel Xeon).", "melt and quench of the insulator on the channel with PET-MAD, 10 runs (272 atoms): 866 to 3,555 s each on 16 vCPUs (AMD EPYC).", "r²SCAN relaxation of the stack in the DFT code, 10 runs (368 atoms): 270 to 540 s each on 16 vCPUs (Intel Xeon)."]}